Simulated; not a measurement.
{"material": "amorphous Si₉₅B₅ oxynitride with 95% N", "nominal_atomic_percent": {"B": 2.14, "N": 54.38, "O": 2.86, "Si": 40.62}, "how_its_cells_were_made": "The learned potential PET-MAD-S 1.6 cooled 6 melts of about 102 atoms (starting temperature 3700 to 4400 K) at 100 to 340 K/ps, with its pressure corrected to DFT's, to 45% of their starting temperature, and then to 300 K in a few ps. VASP, in r²SCAN+rVV10 without spin, then relaxed each glass's atoms and volume at 0 K. Springs kept the hot anions from pairing. So fast a quench leaves more disorder than a real glass has, and the composition may really crystallise or unmix.", "cell": "Number 4 of 6. One cell's values scatter about the glass's.", "atoms_in_the_cell": {"B": 3, "N": 53, "O": 3, "Si": 39}, "structure": {"method": "A learned potential's quench, last relaxed in r²SCAN+rVV10 by our DFT code.", "cubic_cell_side_angstrom": 10.287, "positions_angstrom": {"B": [[4.75, 0.04, 5.58], [7.81, 0.35, 0.06], [9.93, 1.56, 9.95]], "N": [[1.56, 5.46, 0.33], [9.2, 9.21, 7.02], [10.13, 7.44, 5.02], [1.16, 6.61, 7.28], [10.2, 1.06, 8.63], [4.06, 8.05, 2.83], [7.56, 2.4, 7.78], [5.89, 5.08, 7.21], [8.6, 5.49, 3.98], [5.04, 0.98, 4.66], [8.1, 9.41, 4.82], [6.6, 4.89, 2.58], [9.13, 0.74, 0.53], [4.77, 6.16, 4.6], [5.17, 8.84, 5.5], [8.49, 3.24, 2.33], [2.99, 8.26, 0.33], [4.21, 0.12, 6.98], [9.36, 9.18, 2.38], [4.16, 5.6, 9.61], [1.59, 9.37, 7.57], [2.0, 1.77, 6.94], [0.64, 4.3, 2.51], [6.34, 9.87, 2.28], [6.69, 1.24, 0.0], [1.86, 2.72, 4.73], [0.12, 2.75, 0.25], [0.97, 3.81, 7.69], [7.28, 2.89, 4.85], [7.47, 7.11, 6.1], [4.11, 0.91, 0.99], [2.67, 7.76, 5.52], [8.92, 5.24, 6.71], [7.59, 6.53, 8.99], [4.82, 3.79, 4.42], [9.73, 2.07, 5.97], [0.23, 1.58, 2.98], [0.64, 10.11, 4.62], [7.02, 7.61, 2.74], [9.03, 6.04, 1.27], [1.65, 5.14, 5.13], [2.68, 3.35, 10.17], [5.56, 7.88, 0.21], [6.5, 8.85, 7.86], [3.63, 4.27, 6.9], [3.9, 7.8, 8.05], [2.77, 0.68, 9.33], [4.98, 2.9, 9.07], [7.85, 9.18, 10.23], [7.29, 3.97, 10.21], [1.78, 9.7, 1.88], [5.93, 2.41, 2.35], [9.83, 4.97, 9.24]], "O": [[0.1, 8.83, 9.73], [3.85, 5.01, 2.04], [1.36, 7.0, 2.42]], "Si": [[0.05, 5.33, 7.69], [7.73, 9.16, 3.14], [2.69, 0.42, 7.65], [1.33, 6.72, 5.5], [4.94, 5.05, 3.28], [0.51, 5.82, 1.61], [0.04, 9.62, 8.26], [2.88, 10.04, 0.49], [7.56, 8.77, 6.44], [0.46, 10.17, 2.87], [7.37, 5.95, 7.36], [4.94, 8.88, 7.23], [4.63, 4.46, 8.33], [4.12, 7.34, 9.69], [3.71, 2.02, 9.92], [5.66, 2.34, 4.12], [2.24, 3.44, 6.37], [4.17, 7.76, 4.61], [5.62, 8.32, 1.94], [9.76, 9.11, 5.37], [1.49, 4.12, 3.9], [3.17, 4.85, 0.52], [8.41, 5.36, 10.01], [2.51, 8.12, 1.98], [7.91, 3.98, 3.74], [7.86, 6.19, 2.56], [6.7, 2.59, 9.18], [5.73, 0.96, 1.48], [2.34, 7.87, 7.28], [8.84, 6.37, 5.39], [6.9, 8.09, 9.39], [8.1, 2.48, 6.28], [4.82, 4.87, 5.79], [9.38, 9.32, 0.64], [0.58, 1.56, 4.69], [7.0, 3.48, 1.53], [10.07, 2.84, 1.93], [0.41, 2.13, 7.43], [1.02, 4.01, 9.73]]}}, "density": {"method": "The volume that VASP's r²SCAN+rVV10 gave after the learned potential's quench.", "known_error": "It was 4% from the measured density (root mean square) in 45 oxide glasses and dense films.", "g_per_cm3": 2.93}, "thermal_conductivity": {"method": "Calculated by the harmonic theory of Allen and Feldman, in r²SCAN+rVV10 without spin, by our plane-wave PAW DFT code. That relaxed the cell's atoms again at its volume, to 0.003 eV/Å, and found its force constants by perturbation theory, at 500 eV and Γ. They were interpolated to 4×4×4 wavevectors, with the long-ranged forces of the Born charges. A mode's diffusivity sums its couplings to the others by the heat flux, and we gave that sum's delta function a Gaussian's standard deviation of 1.9 meV, which is four spacings of the lower half of the modes. The modes have Bose–Einstein statistics, and the structure is frozen at every temperature. Anharmonicity, the long free paths of sound waves, any electrons' heat and a film's interfaces are left out.", "known_error": "It usually reads low, and it failed its check on films. For about 55 bulk oxide glasses at room temperature, it gave a median 0.8 of the measured value, and 0.65 to 1.1 for eight in ten. About a quarter of those were measured as diffusivities, which we multiplied by our own heat capacities. For 19 oxide and nitride films the median was 0.8 too, but that range was 0.5 to 1.6, and it predicted the changes between one laboratory's films no better than assuming none. In–Zn and In–Ga–Zn oxides read 0.45 to 0.75, and no oxide of Hf or Zr could be checked. Other temperatures are nearly unchecked, and the cold values can be much lower still, as Si₃N₄'s was at 100 K.", "cautions": ["Some of these results are doubtful; see the notes after them."], "at_300_k_w_per_m_k": 1.4, "along_x_y_and_z_at_300_k_w_per_m_k": [1.32, 1.31, 1.56], "by_temperature_w_per_m_k": {"100 K": 0.489, "150 K": 0.812, "200 K": 1.06, "250 K": 1.26, "300 K": 1.4, "400 K": 1.59, "500 K": 1.71, "600 K": 1.78}, "notes_on_the_results": {"cautions": ["In this cell, halving or doubling the Gaussian changes the value at 100 K by 16%."]}}, "dielectric_response": {"method": "Perturbation theory in r²SCAN+rVV10 by our DFT code, on a shifted 2×2×2 mesh, with the ions' part from the harmonic modes at Γ. One soft mode can dominate that part in a cell.", "known_error": "These weren't themselves checked against measurements. In 356 oxide cells both constants were a median 2% above those of a method in VASP, whose static constant erred by about 25% against measured oxides. That one was 1.6 to 1.8 times too high for five of nine films with much La or Zr, and only 0.4 to 0.6 of the four highest measured constants, those of Nb₂O₅, SrTa₂O₆, LaLuO₃ and a bismuth borate.", "electronic_dielectric_constant": 3.99, "static_dielectric_constant": 8.13, "mean_born_charges_e": {"B": 2.09, "N": -2.41, "O": -2.11, "Si": 3.28}}, "notes_on_the_results": {"remarks": ["1 of the 6 melts showed Bragg peaks at first, and ended amorphous only when cooled again, faster."]}, "run_times": ["r²SCAN+rVV10 relaxation, perturbation theory with a field and Allen–Feldman sums in our DFT code (98 atoms): 301 s on 16 vCPUs (AMD EPYC)."]}